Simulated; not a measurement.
{"formula": "C10H13AgO2S2", "space_group": "P-1", "property": "effective masses", "method": {"name": "r²SCAN+rVV10 without spin–orbit coupling or phonons, as the bare bands' conductivity masses, averaged over each edge's carriers at 300 K", "program": "The DFT code and BoltzTraP2 26.3.1"}, "notes": ["A carrier's mass is the harmonic mean over directions.", "The distance to the next band is the least at one k-point, among the states within 0.1 eV of the edge.", "Values are capped at 50 mₑ. A heavier mass is only rough, and the interpolation's noise can make it far too light.", "Coordinates of k are in the reciprocal axes of the conventional cell.", "The remaining notes are on the crystal's structure and ground state.", "r²SCAN+rVV10 puts Cu's and Ag's filled d levels too high, so such a compound's gap is typically 0.6 to 1.1 eV too narrow, and can close."], "caution": "Some of these results are doubtful; see the notes after them.", "values": {"electron_mass_mₑ": 5.2, "electron_masses_by_direction_mₑ": {"at 11° from a": 3.4, "at 12° from [1−1−1]": 4.1, "at 16° from the normal to the ac plane": 25}, "electron_density_of_states_mass_mₑ": 5.7, "effective_density_of_conduction_states_at_300_K_per_cm3": 3.4e+20, "conduction_bottom_at": "near k = (0.05, 0.17, 0.43)", "distance_to_the_next_conduction_band_eV": 0.05, "hole_mass_mₑ": 2.1, "hole_masses_by_direction_mₑ": {"along a": 0.72, "at 12° from the normal to the ac plane": 22, "normal to the ab plane": "over 50"}, "hole_density_of_states_mass_mₑ": 4.2, "effective_density_of_valence_states_at_300_K_per_cm3": 2.2e+20, "valence_top_at": "zone-boundary point k = (0, 0, 0.5)", "distance_to_the_next_valence_band_eV": 0.32}, "structure": {"cell": {"a": 6.802, "b": 7.504, "c": 12.241, "alpha": 77.03, "beta": 86.63, "gamma": 74.23}, "sites": [["Ag", "2i", 0.085, 0.1521, 0.4577], ["H", "2i", 0.0948, 0.2737, 1.0113], ["H", "2i", 0.1577, 0.2046, 0.8211], ["H", "2i", 0.1513, 0.3852, 0.1768], ["H", "2i", 0.1909, 0.3939, 0.6376], ["H", "2i", 0.2418, 0.7169, 0.8988], ["H", "2i", 0.3031, 0.5149, 0.5191], ["H", "2i", 0.338, 0.1622, 0.2133], ["H", "2i", 0.4091, 0.9262, 0.6281], ["H", "2i", 0.4135, 0.3788, 0.1584], ["H", "2i", 0.451, 0.8454, 0.1894], ["H", "2i", 0.4333, 0.8075, 0.5146], ["H", "2i", 0.4559, 0.3821, 0.6401], ["H", "2i", 0.5162, 0.7781, -0.0009], ["C", "2i", 0.0257, 0.751, 0.0327], ["C", "2i", 0.0102, 0.2104, 0.861], ["C", "2i", 0.1055, 0.8639, 0.3113], ["C", "2i", 0.1431, 0.8235, 0.196], ["C", "2i", 0.2151, 0.746, 0.9821], ["C", "2i", 0.3056, 0.4718, 0.6104], ["C", "2i", 0.3046, 0.3139, 0.2099], ["C", "2i", 0.3326, 0.8191, 0.1446], ["C", "2i", 0.3686, 0.7804, 0.0383], ["C", "2i", 0.4401, 0.7884, 0.6056], ["O", "2i", 0.0665, 0.1432, 0.6448], ["O", "2i", 0.2448, 0.9038, 0.3567], ["S", "2i", 0.2391, 0.6816, 0.6678], ["S", "2i", 0.3062, 0.3529, 0.3496]], "relaxed_in": "r²SCAN+rVV10", "starting_structure": "a measured one from the Crystallography Open Database"}, "ground_state": {"method": "r²SCAN+rVV10", "program": "dft", "energy_above_hull_meV_per_atom": 154, "magnetic_order": "none"}, "notes_on_the_results": {"notes": ["The conduction band comes within 0.02 eV of its bottom at the zone-boundary point k = (0, 0, 0.5) too.", "Holes, whose edge lies at the zone-boundary point k = (0, 0, 0.5): 0.72 mₑ along a, 22.4 at 12° from the normal to the ac plane and 500 normal to the ab plane, with a harmonic mean of 2.08. Their density-of-states mass, with all bands and valleys, is 4.22 mₑ. At the edge's own wavevector, the next band lies 0.36 eV lower. Among the states within 0.1 eV of the edge, that vertical distance falls to about 0.32 eV."], "on_the_method": {"known_error": "We have no test on bands as narrow as its electrons', whose masses depend strongly on the functional, and whose real carriers often hop as small polarons, while in our tests the holes' masses of nine semiconductors were 13% off HSE06's."}}, "run_times": {"this_property": ["r²SCAN+rVV10 single point with band energies, 6 runs (56 atoms, 18 k-points): from 12 s (bands at 1 k-point) to 62 s (bands at 320 k-points) on 16 vCPUs (AMD EPYC), summing to 4.2 min.", "BoltzTraP2, band interpolation and Boltzmann transport (56 atoms, 4 bands, 557 irreducible k-points): 6 s on 4 vCPUs (AMD EPYC).", "Together these used 68 vCPU-minutes."]}}